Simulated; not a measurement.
{"formula": "MgCd4Se5", "space_group": "R3m", "property": "large polarons", "method": {"name": "r²SCAN+rVV10, by Fröhlich's model and Feynman's solution of it, from the band masses, the Born charges and the vibrations at Γ, with the response to a field in r²SCAN", "program": "dft", "known_error": "In our tests on six simple semiconductors and halides, the electrons' coupling lay within 20% of the value that follows from measurements in five (listed by Devreese, arXiv:cond-mat/0004497) and was half of it in CuCl (whose measured phonon we took from memory), and holes, edges of d or f bands and compounds of Pb, Bi or Po weren't tested."}, "notes": ["Spin–orbit coupling is left out. Where an edge is made of the levels of Se, other than s levels, it can change that carrier's mass severalfold, and the other values change with the mass.", "Masses are in electron masses, at the polar phonons' energy from each band edge, and α is the Fröhlich coupling. The model leaves out short-range forces, which can trap a carrier whatever its α.", "The remaining notes are on the crystal's structure and ground state.", "The gap in r²SCAN+rVV10 is typically 20 to 30% too narrow, by our tests."], "caution": "Some of these results are doubtful; see the notes after them.", "structure": {"cell": {"a": 4.291, "c": 52.52}, "sites": [["Mg", "3a", 0, 0, 0], ["Cd", "3a", 0, 0, 0.1998], ["Cd", "3a", 0, 0, 0.3981], ["Cd", "3a", 0, 0, 0.6005], ["Cd", "3a", 0, 0, 0.7991], ["Se", "3a", 0, 0, 0.1495], ["Se", "3a", 0, 0, 0.3477], ["Se", "3a", 0, 0, 0.5503], ["Se", "3a", 0, 0, 0.7488], ["Se", "3a", 0, 0, 0.9512]], "relaxed_in": "r²SCAN+rVV10", "starting_structure": "a calculated one from the Alexandria database"}, "values": {"electron_frohlich_coupling": 0.447, "electron_polaron_binding_meV": 12, "electron_polaron_mass_m_e": 0.13, "hole_frohlich_coupling": 1.22, "hole_polaron_binding_meV": 34, "hole_polaron_mass_m_e": 1.4, "mean_longitudinal_polar_phonon_meV": 28}, "ground_state": {"method": "r²SCAN+rVV10", "program": "dft", "energy_above_hull_meV_per_atom": 7, "magnetic_order": "none"}, "notes_on_the_results": {"notes": ["ε∞ is 5.94 and ε₀ is 9.05, and 1/ε∞ − 1/ε₀, as a mean over directions, is 0.0578. The longitudinal polar modes that screen most lie between 25 and 38 meV.", "Electrons, at Γ: the conductivity mass is 0.12, and α uses ⟨√m⟩² = 0.12. Summed over the polar modes, α is 0.45, and with a mean phonon of 28 meV the length √(ħ/2mω) is 34.1 Å. The polaron is bound by 12.4 meV, and its mass is 0.13.", "Holes, at Γ: the conductivity mass is 1.0, and α uses ⟨√m⟩² = 0.90, over 2 bands. Summed over the polar modes, α is 1.22, and with a mean phonon of 28 meV the length √(ħ/2mω) is 12.4 Å. The polaron is bound by 34.4 meV, and its mass is 1.4. With the band's anisotropy, the coupling adds to the polaron's mass, to first order, as α = 1.58 would in a round band. By direction and band, the masses run from about 0.11 to 13 or more, so one mass stands for them only roughly.", "Each band within 0.12 eV of an edge is calculated out to 0.4 Å⁻¹ from it, and interpolated smoothly between the calculated directions. The conductivity mass is from the carriers' mean squared speed in those bands, by Boltzmann's weights. Their kT is set to two fifths of the phonons' energy, so that a parabolic band's current would be carried at that energy.", "For the coupling and the range of masses, a band is taken as a parabola in each direction, which understates α and the polaron's mass where it flattens further out. Where it doesn't reach the phonons' energy, the parabola is fitted where it comes nearest to that, and is rough. In the coupling, a split-off band counts by its Boltzmann factor at 300 K, or is left out if it's over 0.04 eV away and flat in some direction. A polaron's mass is the conductivity mass times the factor that Feynman's whole solution gives for the ellipsoid that best fits its band.", "With so narrow a calculated gap, ε∞ and a light band's mass can be far off, and the polarons' values with them."]}, "run_times": {"this_property": ["r²SCAN+rVV10 finite-difference Γ-point phonons with their ground state (10 atoms, 100 k-points): 8.8 min on 16 vCPUs (Intel Xeon).", "r²SCAN DFPT permittivity and Born charges with their ground state (10 atoms, 100 k-points, 240-point k-mesh for the field's response in a reduced basis): 3.8 min on 16 vCPUs (AMD EPYC).", "r²SCAN+rVV10 single point with band energies (10 atoms, 49 k-points, bands at 56 k-points): 17 s on 16 vCPUs (Intel Xeon).", "Together these used 3.4 vCPU-hours."]}}